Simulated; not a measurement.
{"formula": "PdPtAuAl", "space_group": "P4mm", "property": "electric field gradients and quadrupole couplings", "method": {"name": "r²SCAN", "program": "our DFT code", "known_error": "These runs use's own PAW data, which differ from the ground state's."}, "notes": ["The gradients are for atoms at rest. Vzz is the tensor's principal value of largest size. A coupling is the size of eQVzz/h, for the isotope's tabulated quadrupole moment Q (Stone, IAEA, INDC(NDS)-0833, 2021).", "Spin–orbit coupling is left out, which can move the gradients at and beside Pt and Au. In our tests it moved some heavy elements' by next to nothing, and Bi's in Bi₂Se₃ by over half.", "We haven't compared a gradient at Pt with measurement, so the known error doesn't cover it."], "caution": "Some of these results are doubtful; see the notes after them.", "values": {"sites": {"Pd": {"Vzz_1e21_V_per_m2": 2.57, "asymmetry": 0.0, "isotope": "105Pd", "quadrupole_coupling_size_MHz": 41.0, "highest_NQR_line_MHz": 12.3}, "Pt": {"Vzz_1e21_V_per_m2": 7.56, "asymmetry": 0.0}, "Au": {"Vzz_1e21_V_per_m2": 0.87, "asymmetry": 0.0, "Vzz_axis": "along c", "isotope": "197Au", "quadrupole_coupling_size_MHz": 11.5, "highest_NQR_line_MHz": 5.74}, "Al": {"Vzz_1e21_V_per_m2": -0.68, "asymmetry": 0.0, "isotope": "27Al", "quadrupole_coupling_size_MHz": 2.42, "highest_NQR_line_MHz": 0.725}}}, "structure": {"cell": {"a": 2.903, "c": 7.22}, "sites": [["Pd", "1a", 0, 0, 0], ["Pt", "1a", 0, 0, 0.4301], ["Au", "1b", 0.5, 0.5, 0.7203], ["Al", "1b", 0.5, 0.5, 0.2168]], "relaxed_in": "r²SCAN", "starting_structure": "a calculated one from the Alexandria database"}, "ground_state": {"method": "r²SCAN", "program": "our DFT code", "energy_above_hull_meV_per_atom": 26, "magnetic_order": "none"}, "notes_on_the_results": {"notes": ["By Löwdin's projections in our DFT code, Au's d orbitals hold 9.75 electrons, and dxy + dx²−y² − (dxz + dyz)/2 − dz² is +0.02, with z along the axis of Vzz. These counts move charge from anions to cations, so they compare only between sites with like neighbours, and to about 0.03 electron. A positive imbalance makes Vzz more positive, but uneven p orbitals, which aren't counted, often outweigh it.", "The gradient at Pd and Pt is what is left of large parts that cancel. In our repeats of gradients over 0.3 × 10²¹ V/m² that passed our other checks, our DFT code's and VASP's sizes differed by over a quarter at 3 of 36 sites of Pd.", "The gradient at Au is less sure than the known error says. Those of linear gold(I) were 11 to 38% too small, and those of square-planar gold(III) up to 1.9 mm/s off, most of all where the measured one is near zero.", "At Pd, Pt and Al, a coarser mesh of k-points may change the gradient by up to a quarter, or by 0.04 × 10²¹ V/m² where it is small."]}, "run_times": {"this_property": ["Our DFT code, r²SCAN single point with electric field gradients (4 atoms, 15,884 k-points): 56 s on 4 vCPUs (Intel Xeon).", "Our DFT code, r²SCAN single point with electric field gradients on a coarser k-mesh as a check (4 atoms, 6,272 k-points): 22 s on 4 vCPUs (Intel Xeon).", "Our DFT code, r²SCAN single point (4 atoms, 3,468 k-points): 26 s on 4 vCPUs (AMD EPYC).", "Together these used 6.9 vCPU-minutes."]}}